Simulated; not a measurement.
{"material": "amorphous SiO₂/largely crystalline HfO₂ with an oxide layer of 75% Ce and 25% Ga", "family": "dipole layers between amorphous silica and largely crystalline hafnia", "design": {"dopant": "Ce", "codopant": "Ga", "share": 25}, "added_cations_1e14_per_cm2": {"Ce": 5.44, "Ga": 1.81}, "method": "Learned potentials made this structure. NEP89 quenched the two films, and PET-MAD relaxed them, and then, with every mass set to 25 u, melted the middle of the stack at 5000 K, held it at 3200 K for 4.5 ps, cooled it to 1400 K in 9 ps and then to 100 K, and relaxed it. r²SCAN at 500 eV (PAW, Γ point, dipole correction) then relaxed it for up to 12 steps, towards 0.12 eV/Å. Atoms tagged 0 stayed where the potentials put them, and those tagged 2 moved as one body. The undoped stacks' and crystalline oxides' values were calculated beforehand in the DFT code, with the same PAW files. A threshold shift is the vacuum step of a blank, which is the same stack with a layer of HfO₂, less this stack's.", "check_against_measurements": "This method missed its check: for six elements, differences between mean shifts were 0.32 V off, where 0.25 was allowed and predicting no change gives 0.44. That supports a large change's direction, and not its size. The other quantities are unchecked. No measured shift was compared for Ce. No measured shift was compared for Ga.", "limits": "There is no silicon channel, gate metal or fixed charge, and the layer was put at the interface by hand. The potentials have no explicit long-range electrostatics. PET-MAD's energies favour large dipoles more than r²SCAN's do, so it probably exaggerates differences between layers. The slab's free faces can set its gap. The melt's height is fixed by an assumed volume for each oxide, which the added thickness mostly repeats.", "note": "This is one small glass. Its step scatters from glass to glass by 0.6 to 1.2 V, depending on the layer, so only the mean of many is a prediction. A state's shares are as the DFT code divides it among the atoms, and another division would give other shares.", "zero_of_the_shifts": "The blank only adds HfO₂ to HfO₂, which should shift nothing, yet its vacuum step lies 0.26 ± 0.05 V from that of the stack with no layer, for an unknown cause. So the zero of these shifts is unsure by about that much, and those from the blank were mostly more negative than the measured ones.", "threshold_shift_of_all_cells_V": {"mean": -0.463, "standard_error": 0.065, "cells": 123, "mean_from_the_stack_with_no_layer": -0.201}, "r2SCAN": {"vacuum_step_hafnia_less_silica_eV": -0.489, "slab_gap_eV": 0.702, "highest_filled_state_shares": {"O": 0.96, "Si": 0.0, "Hf": 0.04, "Ce": 0.0, "Ga": 0.0}, "lowest_empty_state_shares": {"O": 0.04, "Si": 0.0, "Hf": 0.0, "Ce": 0.96, "Ga": 0.0}, "threshold_shift_V": -1.156, "largest_force_left_eV_per_angstrom": 0.105, "dopants": {"Ce": {"effective_coordination_number": 5.06, "oxygen_bond_angstrom": 2.245, "share_of_its_oxygens_on_Si": 0.58, "share_of_its_oxygens_on_Hf": 0.46}, "Ga": {"effective_coordination_number": 4.31, "oxygen_bond_angstrom": 1.884, "share_of_its_oxygens_on_Si": 0.44, "share_of_its_oxygens_on_Hf": 0.67}}, "Si_O_Si_bridges": 37, "oxygens_on_one_Si": 22, "O_O_bonds": 0}, "structure_from_the_learned_potentials": {"cell_angstrom": [10.5, 10.5, 29.0], "elements": "O O O O O O Si Si Si O O O Si O Si Si Si Si O O O O O Si O O O Si O O Si O O O Si O O O Si O O Si O O O O O Si Si O Si O O O O O Si O O Si O Si O Si Si Si O O Si O O O O Hf Hf O Hf Hf O O Hf O O O Hf O O O O O O O Hf O Hf O O O O O Hf Hf O O O Hf Hf Hf O Hf O Hf O O O Hf O Hf O O O O O Hf O O O O O Hf O O Hf O Hf O O O Hf O O Hf Hf O O O O O O O O O Ce O Ce O O Ce Ga Ga Ce Ce O O Ce O O", "tags": "11001100000011010001100001110101101101101100000100001011100001010101011112222112122221212122212121222122211211112112121221211112221211111111221211111111111111111111111", "positions_angstrom": [[8.009, 6.305, 14.618], [9.484, 7.512, 12.097], [2.245, 6.961, 5.842], [9.739, 0.756, 5.055], [3.562, 2.467, 10.567], [7.511, 10.09, 9.695], [4.377, 3.445, 6.623], [8.325, 4.834, 6.404], [2.793, 5.748, 6.77], [3.972, 4.904, 5.991], [1.731, 2.239, 8.694], [9.006, 8.667, 5.383], [6.561, 4.709, 11.424], [2.683, 8.006, 15.762], [6.05, 4.673, 8.632], [7.918, 10.397, 11.257], [5.438, 9.182, 6.46], [8.047, 7.608, 6.18], [8.058, 1.578, 6.826], [2.942, 5.71, 10.557], [4.153, 7.986, 10.329], [2.16, 9.079, 7.593], [0.265, 2.458, 6.632], [9.608, 6.411, 8.415], [4.755, 3.789, 8.184], [6.829, 4.027, 9.929], [0.482, 0.466, 18.907], [0.604, 10.052, 11.12], [3.973, 8.956, 5.784], [0.698, 1.494, 13.574], [6.451, 1.424, 6.704], [7.455, 1.335, 11.785], [3.407, 2.926, 13.245], [10.213, 9.863, 7.263], [8.99, 6.094, 11.47], [1.019, 3.269, 11.143], [1.187, 9.284, 5.185], [5.477, 6.025, 9.315], [6.071, 2.928, 16.151], [9.506, 5.06, 7.516], [9.451, 5.999, 9.943], [1.578, 10.44, 17.769], [5.422, 9.258, 8.103], [1.712, 4.614, 7.242], [3.032, 2.526, 6.51], [6.487, 8.022, 6.053], [5.645, 2.652, 5.992], [3.938, 6.559, 9.588], [9.346, 2.083, 5.966], [3.34, 6.514, 8.083], [2.411, 8.58, 6.057], [6.914, 4.845, 7.251], [5.022, 4.608, 11.85], [8.411, 7.38, 7.789], [0.479, 9.316, 9.727], [9.578, 0.051, 11.47], [1.986, 2.264, 10.306], [0.404, 7.352, 8.186], [8.251, 6.157, 5.467], [1.647, 2.975, 7.264], [6.047, 0.08, 5.9], [0.306, 7.859, 13.032], [5.942, 1.275, 8.237], [7.801, 0.426, 16.348], [10.173, 9.781, 5.642], [5.978, 10.401, 9.141], [8.738, 3.546, 5.482], [5.158, 0.093, 10.528], [0.667, 8.96, 8.206], [3.484, 4.24, 18.099], [1.159, 9.021, 12.246], [4.467, 2.688, 15.961], [0.887, 8.91, 17.744], [2.059, 4.561, 22.412], [9.056, 4.555, 22.418], [0.307, 0.42, 22.12], [0.312, 7.145, 23.514], [7.248, 0.376, 19.672], [5.605, 9.742, 20.258], [7.31, 5.67, 22.133], [2.412, 5.847, 18.895], [7.31, 0.421, 22.127], [5.561, 6.001, 23.945], [0.291, 3.141, 21.929], [3.808, 1.892, 23.513], [9.217, 1.175, 16.477], [2.057, 0.752, 23.93], [3.572, 5.3, 14.974], [5.556, 3.189, 23.898], [1.268, 5.672, 17.243], [2.067, 8.445, 23.876], [3.826, 8.394, 21.925], [0.303, 1.893, 23.512], [5.716, 6.672, 16.508], [3.817, 7.147, 23.513], [6.518, 3.598, 17.58], [9.063, 8.442, 23.89], [6.663, 4.16, 15.221], [2.063, 6.005, 23.936], [2.051, 3.191, 23.879], [5.562, 9.806, 22.409], [0.254, 2.294, 19.895], [9.059, 0.747, 23.938], [3.812, 0.421, 22.119], [5.567, 8.443, 23.888], [7.211, 3.629, 19.625], [4.339, 7.132, 15.146], [5.562, 4.556, 22.421], [10.015, 8.493, 14.312], [3.927, 3.03, 19.811], [2.267, 4.558, 20.344], [7.363, 5.617, 16.681], [5.554, 0.746, 23.936], [5.478, 4.412, 20.323], [1.974, 9.38, 20.374], [7.306, 1.893, 23.52], [5.778, 1.94, 19.636], [9.058, 9.806, 22.411], [6.729, 1.512, 15.758], [9.065, 5.999, 23.942], [3.816, 3.142, 21.932], [8.542, 1.915, 19.678], [3.814, 5.669, 22.128], [7.818, 8.278, 14.013], [2.258, 1.997, 19.968], [9.129, 4.331, 16.686], [9.34, 3.215, 14.384], [9.05, 3.19, 23.896], [7.304, 3.14, 21.935], [2.06, 9.81, 22.405], [9.488, 4.885, 12.386], [0.308, 5.667, 22.127], [3.82, 9.084, 19.663], [0.297, 3.348, 18.244], [9.798, 5.292, 18.462], [9.236, 4.29, 20.233], [0.473, 6.768, 19.456], [5.801, 8.215, 14.115], [10.304, 2.784, 16.222], [3.701, 7.297, 18.972], [0.306, 8.392, 21.928], [7.314, 7.146, 23.52], [0.179, 8.781, 19.737], [7.316, 8.391, 21.93], [1.703, 3.257, 15.577], [1.492, 0.768, 16.392], [3.145, 10.241, 18.186], [8.951, 9.66, 20.254], [7.838, 9.663, 15.35], [7.344, 6.147, 11.543], [7.327, 9.204, 12.214], [7.229, 3.71, 12.524], [0.652, 7.383, 16.042], [4.212, 0.356, 13.106], [2.619, 1.423, 14.526], [3.822, 7.096, 13.053], [7.286, 10.42, 17.797], [5.076, 2.042, 11.946], [3.215, 4.052, 16.273], [8.092, 4.544, 13.968], [2.929, 5.156, 12.606], [9.82, 2.506, 12.4], [9.261, 6.84, 17.074], [1.131, 6.597, 13.545], [4.772, 8.873, 12.139], [1.591, 0.786, 10.93], [7.747, 5.47, 18.678]]}, "structure_after_r2SCAN": {"cell_angstrom": [10.5, 10.5, 29.0], "elements": "O O O O O O Si Si Si O O O Si O Si Si Si Si O O O O O Si O O O Si O O Si O O O Si O O O Si O O Si O O O O O Si Si O Si O O O O O Si O O Si O Si O Si Si Si O O Si O O O O Hf Hf O Hf Hf O O Hf O O O Hf O O O O O O O Hf O Hf O O O O O Hf Hf O O O Hf Hf Hf O Hf O Hf O O O Hf O Hf O O O O O Hf O O O O O Hf O O Hf O Hf O O O Hf O O Hf Hf O O O O O O O O O Ce O Ce O O Ce Ga Ga Ce Ce O O Ce O O", "tags": "11001100000011010001100001110101101101101100000100001011100001010101011112222112122221212122212121222122211211112112121221211112221211111111221211111111111111111111111", "positions_angstrom": [[8.006, 6.404, 14.532], [9.541, 7.564, 12.02], [2.245, 6.961, 5.842], [9.739, 0.756, 5.055], [3.58, 2.542, 10.553], [7.517, 10.108, 9.675], [4.377, 3.445, 6.623], [8.325, 4.834, 6.404], [2.793, 5.748, 6.77], [3.972, 4.904, 5.991], [1.731, 2.239, 8.694], [9.006, 8.667, 5.383], [6.594, 4.753, 11.406], [2.737, 8.216, 15.681], [6.05, 4.673, 8.632], [7.942, 10.45, 11.222], [5.438, 9.182, 6.46], [8.047, 7.608, 6.18], [8.058, 1.578, 6.826], [2.966, 5.743, 10.565], [4.159, 8.022, 10.287], [2.16, 9.079, 7.593], [0.265, 2.458, 6.632], [9.608, 6.411, 8.415], [4.755, 3.789, 8.184], [6.833, 4.031, 9.925], [0.455, 0.676, 18.908], [0.618, 10.115, 11.094], [3.973, 8.956, 5.784], [0.76, 1.582, 13.53], [6.451, 1.424, 6.704], [7.423, 1.376, 11.729], [3.471, 3.0, 13.216], [10.213, 9.863, 7.263], [9.022, 6.137, 11.457], [1.032, 3.304, 11.118], [1.187, 9.284, 5.185], [5.486, 6.033, 9.308], [6.042, 3.071, 16.101], [9.506, 5.06, 7.516], [9.475, 5.973, 9.934], [1.558, 10.699, 17.772], [5.422, 9.258, 8.103], [1.712, 4.614, 7.242], [3.032, 2.526, 6.51], [6.487, 8.022, 6.053], [5.645, 2.652, 5.992], [3.951, 6.58, 9.577], [9.346, 2.083, 5.966], [3.34, 6.514, 8.083], [2.411, 8.58, 6.057], [6.914, 4.845, 7.251], [5.062, 4.681, 11.852], [8.411, 7.38, 7.789], [0.475, 9.35, 9.718], [9.598, 0.149, 11.428], [2.011, 2.301, 10.295], [0.404, 7.352, 8.186], [8.251, 6.157, 5.467], [1.647, 2.975, 7.264], [6.047, 0.08, 5.9], [0.331, 7.915, 12.989], [5.942, 1.275, 8.237], [7.766, 0.575, 16.302], [10.173, 9.781, 5.642], [5.982, 10.405, 9.127], [8.738, 3.546, 5.482], [5.162, 0.128, 10.511], [0.667, 8.96, 8.206], [3.492, 4.442, 18.038], [1.176, 9.094, 12.222], [4.427, 2.856, 15.922], [0.88, 9.172, 17.662], [2.049, 4.808, 22.339], [9.046, 4.801, 22.345], [0.298, 0.666, 22.048], [0.303, 7.391, 23.44], [7.249, 0.556, 19.614], [5.583, 9.984, 20.189], [7.301, 5.916, 22.06], [2.431, 6.065, 18.822], [7.301, 0.667, 22.054], [5.552, 6.247, 23.872], [0.282, 3.388, 21.856], [3.799, 2.138, 23.44], [9.173, 1.336, 16.437], [2.048, 0.998, 23.857], [3.588, 5.444, 14.922], [5.546, 3.436, 23.825], [1.335, 5.82, 17.13], [2.058, 8.691, 23.804], [3.817, 8.64, 21.852], [0.294, 2.139, 23.439], [5.73, 6.804, 16.44], [3.808, 7.393, 23.44], [6.526, 3.751, 17.504], [9.053, 8.688, 23.817], [6.643, 4.272, 15.135], [2.054, 6.251, 23.863], [2.041, 3.438, 23.806], [5.553, 10.053, 22.336], [0.225, 2.52, 19.877], [9.049, 0.993, 23.865], [3.802, 0.667, 22.046], [5.558, 8.689, 23.815], [7.196, 3.819, 19.585], [4.356, 7.282, 15.098], [5.552, 4.802, 22.348], [10.025, 8.567, 14.246], [3.93, 3.227, 19.767], [2.244, 4.814, 20.268], [7.367, 5.733, 16.609], [5.544, 0.993, 23.863], [5.468, 4.636, 20.24], [1.97, 9.585, 20.298], [7.297, 2.139, 23.447], [5.775, 2.16, 19.579], [9.048, 10.052, 22.338], [6.671, 1.638, 15.694], [9.056, 6.246, 23.869], [3.807, 3.388, 21.859], [8.525, 2.117, 19.623], [3.805, 5.915, 22.055], [7.832, 8.389, 14.004], [2.23, 2.247, 19.911], [9.164, 4.5, 16.577], [9.342, 3.255, 14.35], [9.04, 3.436, 23.823], [7.295, 3.386, 21.862], [2.051, 10.057, 22.332], [9.533, 4.951, 12.397], [0.299, 5.914, 22.054], [3.815, 9.294, 19.61], [0.298, 3.518, 18.168], [9.812, 5.448, 18.381], [9.271, 4.482, 20.15], [0.484, 6.986, 19.286], [5.809, 8.354, 14.055], [10.335, 2.899, 16.214], [3.704, 7.527, 18.87], [0.297, 8.638, 21.854], [7.305, 7.393, 23.447], [0.171, 8.997, 19.682], [7.307, 8.637, 21.857], [1.695, 3.448, 15.418], [1.425, 1.104, 16.433], [3.133, 10.49, 18.134], [8.941, 9.871, 20.179], [7.852, 9.819, 15.287], [7.377, 6.19, 11.501], [7.39, 9.258, 12.186], [7.289, 3.754, 12.487], [0.663, 7.587, 16.056], [4.228, 0.435, 13.082], [2.669, 1.562, 14.541], [3.849, 7.199, 13.005], [7.241, 10.566, 17.74], [5.113, 2.1, 11.924], [3.156, 4.237, 16.245], [8.116, 4.618, 13.954], [2.949, 5.228, 12.626], [9.836, 2.588, 12.394], [9.269, 7.014, 16.972], [1.184, 6.672, 13.488], [4.776, 8.942, 12.097], [1.64, 0.82, 10.91], [7.771, 5.632, 18.589]]}, "run_times": ["melt and quench of 2 cells with the learned potential PET-MAD, 64 runs (167 atoms): 2,063 to 5,001 s each on 4 vCPUs (AMD EPYC, Intel Xeon).", "r²SCAN relaxation, 128 runs (167 atoms): 434 to 13,799 s each on 16 vCPUs (AMD EPYC, Intel Xeon).", "HSE06 single point, 4 runs (167 atoms): 563 to 1,136 s each on 16 vCPUs (AMD EPYC, Intel Xeon)."]}